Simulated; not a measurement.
{"formula": "CaLaCuAl", "space_group": "F-43m", "property": "orbital make-up of the electronic states", "method": {"name": "r²SCAN, with Löwdin's projections of the states", "program": "our DFT code", "known_error": "In our tests on 61 crystals, our DFT code and VASP agreed within 0.05 eV on a centre and 1 point on a share nine times in ten, but another choice of orbitals often changes a share by 10 to 60% of itself, and typically moves a centre by 0.1 eV, or by 0.3 for an early metal's d and 0.7 for a metal's p."}, "notes": ["Our DFT code projects the states on free atoms' orbitals, made orthogonal by Löwdin's method, and our own script averages over energy, so counts and shares are approximate.", "A shell's centre is the mean energy of the middle 80% of its filled states, over all its element's atoms, and its marks are the means around their 10% and 90% points. Its count includes its share of the bonds, so a formally empty shell has one too.", "Energies are from the Fermi level, and states are counted down to −12 eV, or −17 for La 5d and Al 3p. A shell may have gaps between its marks, so its centre is a mean and needn't be a level. Weight in a distant band can pull a mark far out, and the centre too.", "Densities of states are of both spins, and are converged to about 5%, except beside narrow peaks and in dips. Those at the Fermi level are averaged over about 0.1 eV, so beside a steep edge they take in its tail.", "The rest of the states lies in shells that aren't named, such as most elements' outer s, or in no orbital, as between the atoms. Most metals' empty p shells aren't projected on, so their neighbours' counts and shares take in part of that weight.", "The empty d shell of Ca is projected on for the shares, and not for the counts.", "The d shells of Ca and La are wide enough to take in part of the neighbours' states, so their weight in the filled states and at the Fermi level can be too high.", "The f shell of La is empty in the free atom, so its count is mixed in from other states, and its weight in the filled states and at the Fermi level depends much on the projection."], "structure": {"cell": {"a": 7.402}, "sites": [["Ca", "4a", 0, 0, 0], ["La", "4b", 0.5, 0.5, 0.5], ["Cu", "4c", 0.25, 0.25, 0.25], ["Al", "4d", 0.75, 0.75, 0.75]], "relaxed_in": "r²SCAN", "starting_structure": "a calculated one from the Alexandria database"}, "values": {"filled_shells": {"La 5d": {"electrons_per_atom": 2.6, "centre_eV": -1.7, "lower_mark_eV": -4.0, "upper_mark_eV": -0.3}, "La 4f": {"electrons_per_atom": 0.1, "centre_eV": -1.01, "lower_mark_eV": -2.8, "upper_mark_eV": -0.1}, "Cu 3d": {"electrons_per_atom": 9.8, "centre_eV": -2.55, "lower_mark_eV": -2.7, "upper_mark_eV": -2.3}, "Al 3p": {"electrons_per_atom": 2.6, "centre_eV": -1.2, "lower_mark_eV": -3.1, "upper_mark_eV": -0.2}}, "states_at_the_fermi_level_per_eV_per_atom": 0.75, "mean_states_per_eV_per_atom_in_ranges_from_the_fermi_level": {"−1.5 to 0 eV": 0.74, "−0.3 to 0 eV": 0.7, "0 to 0.3 eV": 0.52, "0 to 1.5 eV": 0.57}, "shares_at_the_fermi_level_percent": {"Al 3p": 40, "La 5d": 26, "Ca 3d": 13, "Cu 3d": 5, "La 4f": 4, "the rest": 12}, "states_at_the_fermi_level_per_eV_per_atom_of_its_element": {"Ca 3d": 0.38, "La 5d": 0.78, "La 4f": 0.13, "Cu 3d": 0.16, "Al 3p": 1.2}}, "ground_state": {"method": "r²SCAN", "program": "our DFT code", "energy_above_hull_meV_per_atom": 120, "magnetic_order": "none"}, "notes_on_the_results": {"notes": ["Within 1.5 eV of the Fermi level the density of states, per eV and atom and averaged over about 0.1 eV, is highest (0.96) at −0.55 eV. It stays above half of that from −1.43 to +0.18 eV. Within 1.5 eV of the Fermi level it is lowest (0.34) at +0.40 eV."]}, "run_times": {"this_property": ["Our DFT code, r²SCAN single point with density of states, 2 runs (4 atoms, 8×8×8 k-mesh, 15×15×15 k-mesh for the density of states): 17 s each on 4 vCPUs (AMD EPYC).", "Of these, the runs added for the analysis of the shells (methods run: r²SCAN) used 68 vCPU-seconds.", "Of these, the runs added for the analysis of the Fermi level (methods run: r²SCAN) used 68 vCPU-seconds.", "A calculation may also rest on runs that weren't added for it."]}}